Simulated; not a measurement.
{"formula": "BaTiO3", "space_group": "P4mm", "property": "point defect", "of": {"defect": "interstitial Ti"}, "method": {"name": "HSE06 supercell at one k-point, with the atoms relaxed from where r²SCAN left them after a search in PBEsol, and corrected for its size, with r²SCAN's changes of energy in a larger supercell of 130 atoms", "program": "VASP 6.6.1, with our DFT code for the band gap and the permittivities, and pydefect 0.10.1 for the correction", "known_error": "This sort of defect wasn't checked systematically, but donors' levels deeper than 0.1 eV were 0.3 eV from measured ones on average, and anion vacancies' 0.5 eV; those tests had no larger supercell and no relaxation in the hybrid."}, "notes": ["Charges from +4 to +2 were calculated, in a supercell of 60 atoms whose images lie 9.8 Å apart. There, at one mean-value k-point, away from Γ, VASP relaxed 14 defect structures with PBEsol, and then, with r²SCAN, the best at each charge that the defect held. A relaxation stops, often at its first step in the second functional, once it is predicted to gain under 4 meV more in the first or 8 meV in the second, and that gain is counted. One that runs out of steps may have up to 50 meV left. The size correction (after Kumagai and Oba) uses a static permittivity taken as 21 to over 200 by axis. In our DFT code's perturbation theory with r²SCAN a polar vibration is imaginary, at 129i cm⁻¹, so the crystal has no static permittivity of its own, and that vibration is taken as real and very soft.", "Where Ti has a partly filled d or f shell, its levels are less sure, since its starting structures and spins are r²SCAN's, and a hybrid too can misplace such a shell.", "Each charge's spin was chosen in PBEsol, at a k-point that splits degenerate levels, so a higher one may be the true one. Only its likeliest places were calculated, so a lower one may have been missed. Only the nearest neighbours are listed, so longer bonds may be left out.", "In such a compound of Ti, HSE06's gap may be too wide as well as too narrow, and the levels' depths err with it.", "The remaining notes are on the crystal's structure and ground state.", "The gap in r²SCAN is typically 20 to 30% too narrow, by our tests."], "caution": "Some of these results are doubtful; see the notes after them.", "structure": {"cell": {"a": 3.972, "c": 4.113}, "sites": [["Ba", "1a", 0, 0, 0], ["Ti", "1b", 0.5, 0.5, 0.4819], ["O", "1b", 0.5, 0.5, 0.0391], ["O", "2c", 0.5, 0, 0.5222]], "relaxed_in": "r²SCAN", "starting_structure": "a measured one from the Crystallography Open Database"}, "values": {"host_band_gap_eV": 3.35, "stable_charges": null, "transition_levels": [{"charges": "+4/+3", "above_valence_band_eV": 2.17, "below_conduction_band_eV": 1.18}, {"charges": "+3/+2", "above_valence_band_eV": null, "below_conduction_band_eV": null}, {"charges": "+2/+1", "above_valence_band_eV": null, "below_conduction_band_eV": null}, {"charges": "+1/0", "above_valence_band_eV": null, "below_conduction_band_eV": null}], "capture_of_a_carrier": {"charge_before": 3, "captures": "hole", "zero_phonon_line_eV": 2.17, "relaxation_energy_eV": 1.04, "mean_phonon_energy_meV": 58, "huang_rhys_factor": null, "classical_barrier_to_nonradiative_capture_eV": 0.31, "emission_peak_if_radiative_eV": 1.13, "emission_width_at_300_K_eV": 0.64}}, "ground_state": {"method": "r²SCAN", "program": "our DFT code", "energy_above_hull_meV_per_atom": 0, "magnetic_order": "none"}, "notes_on_the_results": {"notes": ["By its imaginary polar vibration the perfect crystal would distort at 0 K, and these numbers are for the undistorted form.", "VASP then relaxed the perfect cell and four of the defect's structures in HSE06, on the same lattice. The perfect cell's atoms moved by up to 0.02 Å, which gained 0.09 eV, and the defect's structures were given the same moves beforehand. The valence-band top is the perfect cell's highest level, moved by r²SCAN's step from its k-point to the true top. The gap of 3.35 eV is HSE06's by our DFT code on r²SCAN's structure, plus the 0.04 eV by which relaxing widened it at the cell's k-point.", "With r²SCAN, VASP also relaxed the states that are stable or nearly so in a larger supercell, of 130 atoms whose images lie 12.6 Å apart, and corrected them likewise. That changed their energies by −0.04 eV at +4 and −0.09 eV at +3. HSE06 wasn't run in that cell, and its energies at those charges are given the same changes.", "As the Fermi level rises through the gap, the defect's charge seems to go from +4 to +3, then +2, then +1, then 0. (+4/+3) lies 2.17 eV above the valence-band top and 1.18 eV below the conduction-band bottom. (+3/+2) isn't settled: at a charge of +2, a further electron may well be held like the one before it, but this method can't show by how much. (+2/+1) isn't settled: at a charge of +2, a further electron may well be held like the one before it, but this method can't show by how much. (+1/0) isn't settled: at a charge of +1, a further electron may well be held like the one before it, but this method can't show by how much. It isn't known whether the defect can turn negative.", "Counting from the valence-band top, the study from r²SCAN's energies, in HSE06's gap of 3.31 eV on r²SCAN's structure, has (+4/+3) at 2.33 eV; (+3/+2) not settled; (+2/+1) not settled; (+1/0) not settled. Not all of that study's levels are settled.", "At a charge of +4, it has 5 O at 1.78 to 2.05 Å, and one O atom has moved 0.9 Å towards it. At a charge of +3, with one unpaired electron and 74% of the atoms' spin on one Ti, it has 4 O at 1.90 Å.", "The defect's own relaxation in HSE06 gained 0.06 eV at +4, 0.03 eV at +3 and 0.10 eV at +2.", "At a charge of +3 the defect can capture a hole from the valence-band top, which frees 2.17 eV. The atoms then move, by 8.4 amu^½ Å in mass-weighted distance, and give 1.04 eV to phonons, so the emission peaks at 1.13 eV. Of that relaxation, 0.43 eV is the correction for the cell's size, mostly for the ions' polarisation beyond it. The motion and its forces are only those within the cell. By the forces that set off that motion, the phonons' mean energy is 58 meV, and so the Huang–Rhys factor is 18. That makes the band 0.57 eV wide at half its height in the cold, and 0.64 eV at 300 K. The two states' parabolas cross 0.31 eV up, which is the classical barrier to capture without light. Any error in HSE06's gap passes into these energies. Stiff modes rule the phonons' mean energy, and far softer ones the atoms' motion, so that Huang–Rhys factor can't be trusted. In our one test, HSE06 put the emission of C in GaN 0.6 eV too low.", "These further numbers aren't settled. By HSE06's own states, at +4, +3 and +2, (+3/+2) lies 0.29 eV inside the conduction band.", "Another form of this crystal is 2 meV per atom lower, so this one may be unstable to a distortion that this supercell can't hold."]}, "run_times": {"this_property": ["Our DFT code, r²SCAN single point (5 atoms, 128 k-points): 5 s on 4 vCPUs (AMD EPYC).", "Our DFT code, HSE06 single point (5 atoms, 128 k-points): 11 s on 16 vCPUs (AMD EPYC).", "Our DFT code, r²SCAN single point with band energies (5 atoms, 250 k-points, bands at 4 k-points): 5 s on 4 vCPUs (AMD EPYC).", "Our DFT code, r²SCAN DFPT Γ-point phonons, permittivity and Born charges with their ground state (5 atoms, 250 k-points, further k-points of its own for the field's response): 31 s on 4 vCPUs (Intel Xeon).", "pydefect, finite-size charge corrections, 25 runs: 2 to 4 s each on 4 vCPUs, summing to 62 s.", "Its runs, timed or not, include those on the perfect crystal, and the semilocal search for the defect's structures."]}}